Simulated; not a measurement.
{"series": "On amorphous SiO₂ with 4.1 F per nm², a compound of Al hands one Cl to one Si atom, and leaves with one of the surface's halogen atoms", "what_changes": "the ligands that stay", "about": "These values are gathered from the members' own records, and the series may have further members that aren't given here. A pair of members is compared in the methods that have both. The methods disagree on it if two put it in opposite orders, each by more than any stated margin, and it's otherwise too close to tell if one is within that margin. Signs are counted likewise. A percentage is null where the mean size is within the margin. Agreement between methods doesn't show that they're right.", "quantities": [{"quantity": "the barrier from the lowest earlier minimum on the surface to the saddle, in eV", "methods_and_checks": ["A model of a step in thermal atomic layer etching. Materials and reagents are varied systematically, so this pair needn't be a known or workable etch. A star marks what is bound to the surface. Each gas is the one written molecule, though some would condense or form dimers, as those of Al and Ga do strongly. Plane-wave PAW DFT on slabs in the DFT code, with no zero-point terms. A learned potential proposed the structures, r²SCAN+rVV10 converged them, and any other method is a single point on those. This sort missed our check against the temperatures at which chlorosilanes begin to exchange Cl for F on fluoride powders, which tests only an order. Over 14 cases, the path's highest point over the free reagent in r²SCAN+rVV10 put 16 of 22 like pairs (73%) in the measured order, where the mark was 75% and chance gives 50%. No other reagent or sort of surface was tested. Si(CH₃)₄, which doesn't react, lay above SiCl₄ on 5 of the 5 fluorides that have both values, where the mark was 5 of 6. No single step's measured barrier was found. RPBE has no dispersion term, so can put a state that dispersion binds, as it does a large adsorbed molecule, far too high. The methods' agreement is therefore also counted without it. A value “on a cluster” is a hybrid's on the slab, corrected to the named method on a cluster that is cut from it, and so isn't independent of that hybrid's. A search with twice the effort and another seed led DFT to a highest saddle or a product over 0.1 eV lower in 8 of 28 repeated cases (by up to 1.19 eV), and to another sort of outcome in 3. On bare oxides alone, it found a lower one in 4 of 7. "], "members": [{"member": "AlCl(CH₃)₂", "note": "F* + AlCl(CH₃)₂ → Cl* + AlF(CH₃)₂. Al goes to a terminal F of the same Si atom. The Al–F bond is already made at the path's start, and its forming may have a barrier. In r²SCAN+rVV10 this path's own products lie 0.1 eV above the saddle. It's on the prepared surface, which can rebuild to a lower form. Its own record lists a doubt.", "r²SCAN+rVV10": 1.04, "CCSD(T) on a cluster": 1.18, "HSE06-D3(BJ)": 1.1, "rev-vdW-DF2": 0.96, "RPBE": 0.68, "ωB97M-V": 1.1}, {"member": "AlCl₂(CH₃)", "note": "F* + AlCl₂(CH₃) → Cl* + AlFCl(CH₃). Al goes to a terminal F of the same Si atom. The Al–F bond is already made at the path's start, and its forming may have a barrier. In r²SCAN+rVV10 this path's own products lie 0.2 eV above the saddle. It's on the prepared surface, which can rebuild to a lower form. Its own record lists a doubt.", "r²SCAN+rVV10": 1.02, "CCSD(T) on a cluster": 1.13, "HSE06-D3(BJ)": 1.05, "rev-vdW-DF2": 0.95, "RPBE": 0.86, "ωB97M-V": 1.06}, {"member": "AlCl₃", "note": "F* + AlCl₃ → Cl* + AlFCl₂. Al goes to a terminal F of the same Si atom. The Al–F bond is already made at the path's start, and its forming may have a barrier. In r²SCAN+rVV10 this path's own products lie 0.2 eV above the saddle. It's on the prepared surface, which can rebuild to a lower form. Its own record lists a doubt.", "r²SCAN+rVV10": 1.06, "CCSD(T) on a cluster": 1.18, "HSE06-D3(BJ)": 1.11, "rev-vdW-DF2": 0.99, "RPBE": 0.78, "ωB97M-V": 1.1}], "agreement": {"margin": 0.03, "all methods but CCSD(T) on a cluster and RPBE": {"on_each_member's_sign": {"agree": 3, "disagree": 0}, "on_each_pair's_order": {"agree": 1, "disagree": 0, "too_close_to_tell": 2}}, "all methods": {"on_each_member's_sign": {"agree": 3, "disagree": 0}, "on_each_pair's_order": {"agree": 0, "disagree": 2, "too_close_to_tell": 1}}, "HSE06-D3(BJ) against r²SCAN+rVV10": {"on_each_member's_sign": {"agree": 3, "disagree": 0}, "on_each_pair's_order": {"agree": 1, "disagree": 0, "too_close_to_tell": 2}, "mean_difference": 0.0467, "mean_absolute_difference_as_percent_of_the_mean_size": 4.5, "mean_absolute_difference_in_changes_between_members_as_percent_of_their_mean_size": null}, "rev-vdW-DF2 against r²SCAN+rVV10": {"on_each_member's_sign": {"agree": 3, "disagree": 0}, "on_each_pair's_order": {"agree": 1, "disagree": 0, "too_close_to_tell": 2}, "mean_difference": -0.0733, "mean_absolute_difference_as_percent_of_the_mean_size": 7.1, "mean_absolute_difference_in_changes_between_members_as_percent_of_their_mean_size": null}, "ωB97M-V against r²SCAN+rVV10": {"on_each_member's_sign": {"agree": 3, "disagree": 0}, "on_each_pair's_order": {"agree": 1, "disagree": 0, "too_close_to_tell": 2}, "mean_difference": 0.0467, "mean_absolute_difference_as_percent_of_the_mean_size": 4.5, "mean_absolute_difference_in_changes_between_members_as_percent_of_their_mean_size": null}, "CCSD(T) on a cluster against r²SCAN+rVV10": {"on_each_member's_sign": {"agree": 3, "disagree": 0}, "on_each_pair's_order": {"agree": 1, "disagree": 0, "too_close_to_tell": 2}, "mean_difference": 0.123, "mean_absolute_difference_as_percent_of_the_mean_size": 11.9, "mean_absolute_difference_in_changes_between_members_as_percent_of_their_mean_size": null}, "RPBE against r²SCAN+rVV10": {"on_each_member's_sign": {"agree": 3, "disagree": 0}, "on_each_pair's_order": {"agree": 0, "disagree": 1, "too_close_to_tell": 2}, "mean_difference": -0.267, "mean_absolute_difference_as_percent_of_the_mean_size": 25.6, "mean_absolute_difference_in_changes_between_members_as_percent_of_their_mean_size": null}}}, {"quantity": "the largest rise on the whole way from the reactants to the products, any desorption included, in eV", "methods_and_checks": ["A model of a step in thermal atomic layer etching. Materials and reagents are varied systematically, so this pair needn't be a known or workable etch. A star marks what is bound to the surface. Each gas is the one written molecule, though some would condense or form dimers, as those of Al and Ga do strongly. Plane-wave PAW DFT on slabs in the DFT code, with no zero-point terms. A learned potential proposed the structures, r²SCAN+rVV10 converged them, and any other method is a single point on those. This sort missed our check against the temperatures at which chlorosilanes begin to exchange Cl for F on fluoride powders, which tests only an order. Over 14 cases, the path's highest point over the free reagent in r²SCAN+rVV10 put 16 of 22 like pairs (73%) in the measured order, where the mark was 75% and chance gives 50%. No other reagent or sort of surface was tested. Si(CH₃)₄, which doesn't react, lay above SiCl₄ on 5 of the 5 fluorides that have both values, where the mark was 5 of 6. No single step's measured barrier was found. RPBE has no dispersion term, so can put a state that dispersion binds, as it does a large adsorbed molecule, far too high. The methods' agreement is therefore also counted without it. A value “on a cluster” is a hybrid's on the slab, corrected to the named method on a cluster that is cut from it, and so isn't independent of that hybrid's. A search with twice the effort and another seed led DFT to a highest saddle or a product over 0.1 eV lower in 8 of 28 repeated cases (by up to 1.19 eV), and to another sort of outcome in 3. On bare oxides alone, it found a lower one in 4 of 7. "], "members": [{"member": "AlCl(CH₃)₂", "note": "F* + AlCl(CH₃)₂ → Cl* + AlF(CH₃)₂. Al goes to a terminal F of the same Si atom. The Al–F bond is already made at the path's start, and its forming may have a barrier. In r²SCAN+rVV10 this path's own products lie 0.1 eV above the saddle. It's on the prepared surface, which can rebuild to a lower form. Its own record lists a doubt.", "r²SCAN+rVV10": 1.15, "CCSD(T) on a cluster": 1.18, "HSE06-D3(BJ)": 1.15, "rev-vdW-DF2": 0.96, "RPBE": 0.81, "ωB97M-V": 1.15}, {"member": "AlCl₂(CH₃)", "note": "F* + AlCl₂(CH₃) → Cl* + AlFCl(CH₃). Al goes to a terminal F of the same Si atom. The Al–F bond is already made at the path's start, and its forming may have a barrier. In r²SCAN+rVV10 this path's own products lie 0.2 eV above the saddle. It's on the prepared surface, which can rebuild to a lower form. Its own record lists a doubt.", "r²SCAN+rVV10": 1.19, "CCSD(T) on a cluster": 1.15, "HSE06-D3(BJ)": 1.2, "rev-vdW-DF2": 0.95, "RPBE": 0.94, "ωB97M-V": 1.17}, {"member": "AlCl₃", "note": "F* + AlCl₃ → Cl* + AlFCl₂. Al goes to a terminal F of the same Si atom. The Al–F bond is already made at the path's start, and its forming may have a barrier. In r²SCAN+rVV10 this path's own products lie 0.2 eV above the saddle. It's on the prepared surface, which can rebuild to a lower form. Its own record lists a doubt.", "r²SCAN+rVV10": 1.23, "CCSD(T) on a cluster": 1.19, "HSE06-D3(BJ)": 1.25, "rev-vdW-DF2": 0.99, "RPBE": 0.81, "ωB97M-V": 1.22}], "agreement": {"margin": 0.03, "all methods but CCSD(T) on a cluster and RPBE": {"on_each_member's_sign": {"agree": 3, "disagree": 0}, "on_each_pair's_order": {"agree": 1, "disagree": 0, "too_close_to_tell": 2}}, "all methods": {"on_each_member's_sign": {"agree": 3, "disagree": 0}, "on_each_pair's_order": {"agree": 0, "disagree": 1, "too_close_to_tell": 2}}, "HSE06-D3(BJ) against r²SCAN+rVV10": {"on_each_member's_sign": {"agree": 3, "disagree": 0}, "on_each_pair's_order": {"agree": 3, "disagree": 0}, "mean_difference": 0.01, "mean_absolute_difference_as_percent_of_the_mean_size": 0.8, "mean_absolute_difference_in_changes_between_members_as_percent_of_their_mean_size": 25.0}, "rev-vdW-DF2 against r²SCAN+rVV10": {"on_each_member's_sign": {"agree": 3, "disagree": 0}, "on_each_pair's_order": {"agree": 1, "disagree": 0, "too_close_to_tell": 2}, "mean_difference": -0.223, "mean_absolute_difference_as_percent_of_the_mean_size": 18.8, "mean_absolute_difference_in_changes_between_members_as_percent_of_their_mean_size": 62.5}, "ωB97M-V against r²SCAN+rVV10": {"on_each_member's_sign": {"agree": 3, "disagree": 0}, "on_each_pair's_order": {"agree": 2, "disagree": 0, "too_close_to_tell": 1}, "mean_difference": -0.01, "mean_absolute_difference_as_percent_of_the_mean_size": 0.8, "mean_absolute_difference_in_changes_between_members_as_percent_of_their_mean_size": 25.0}, "CCSD(T) on a cluster against r²SCAN+rVV10": {"on_each_member's_sign": {"agree": 3, "disagree": 0}, "on_each_pair's_order": {"agree": 1, "disagree": 0, "too_close_to_tell": 2}, "mean_difference": -0.0167, "mean_absolute_difference_as_percent_of_the_mean_size": 3.1, "mean_absolute_difference_in_changes_between_members_as_percent_of_their_mean_size": 87.5}, "RPBE against r²SCAN+rVV10": {"on_each_member's_sign": {"agree": 3, "disagree": 0}, "on_each_pair's_order": {"agree": 1, "disagree": 1, "too_close_to_tell": 1}, "mean_difference": -0.337, "mean_absolute_difference_as_percent_of_the_mean_size": 28.3, "mean_absolute_difference_in_changes_between_members_as_percent_of_their_mean_size": 212.5}}}, {"quantity": "the saddle's energy from the gas, in eV", "methods_and_checks": ["A model of a step in thermal atomic layer etching. Materials and reagents are varied systematically, so this pair needn't be a known or workable etch. A star marks what is bound to the surface. Each gas is the one written molecule, though some would condense or form dimers, as those of Al and Ga do strongly. Plane-wave PAW DFT on slabs in the DFT code, with no zero-point terms. A learned potential proposed the structures, r²SCAN+rVV10 converged them, and any other method is a single point on those. This sort missed our check against the temperatures at which chlorosilanes begin to exchange Cl for F on fluoride powders, which tests only an order. Over 14 cases, the path's highest point over the free reagent in r²SCAN+rVV10 put 16 of 22 like pairs (73%) in the measured order, where the mark was 75% and chance gives 50%. No other reagent or sort of surface was tested. Si(CH₃)₄, which doesn't react, lay above SiCl₄ on 5 of the 5 fluorides that have both values, where the mark was 5 of 6. No single step's measured barrier was found. RPBE has no dispersion term, so can put a state that dispersion binds, as it does a large adsorbed molecule, far too high. The methods' agreement is therefore also counted without it. A value “on a cluster” is a hybrid's on the slab, corrected to the named method on a cluster that is cut from it, and so isn't independent of that hybrid's. A search with twice the effort and another seed led DFT to a highest saddle or a product over 0.1 eV lower in 8 of 28 repeated cases (by up to 1.19 eV), and to another sort of outcome in 3. On bare oxides alone, it found a lower one in 4 of 7. "], "members": [{"member": "AlCl(CH₃)₂", "note": "F* + AlCl(CH₃)₂ → Cl* + AlF(CH₃)₂. Al goes to a terminal F of the same Si atom. The Al–F bond is already made at the path's start, and its forming may have a barrier. In r²SCAN+rVV10 this path's own products lie 0.1 eV above the saddle. It's on the prepared surface, which can rebuild to a lower form. Its own record lists a doubt.", "r²SCAN+rVV10": 0.24, "CCSD(T) on a cluster": 0.4, "HSE06-D3(BJ)": 0.27, "rev-vdW-DF2": 0.31, "RPBE": 0.81, "ωB97M-V": 0.28}, {"member": "AlCl₂(CH₃)", "note": "F* + AlCl₂(CH₃) → Cl* + AlFCl(CH₃). Al goes to a terminal F of the same Si atom. The Al–F bond is already made at the path's start, and its forming may have a barrier. In r²SCAN+rVV10 this path's own products lie 0.2 eV above the saddle. It's on the prepared surface, which can rebuild to a lower form. Its own record lists a doubt.", "r²SCAN+rVV10": 0.17, "CCSD(T) on a cluster": 0.32, "HSE06-D3(BJ)": 0.15, "rev-vdW-DF2": 0.26, "RPBE": 0.94, "ωB97M-V": 0.19}, {"member": "AlCl₃", "note": "F* + AlCl₃ → Cl* + AlFCl₂. Al goes to a terminal F of the same Si atom. The Al–F bond is already made at the path's start, and its forming may have a barrier. In r²SCAN+rVV10 this path's own products lie 0.2 eV above the saddle. It's on the prepared surface, which can rebuild to a lower form. Its own record lists a doubt.", "r²SCAN+rVV10": 0.17, "CCSD(T) on a cluster": 0.33, "HSE06-D3(BJ)": 0.17, "rev-vdW-DF2": 0.28, "RPBE": 0.81, "ωB97M-V": 0.2}], "agreement": {"margin": 0.03, "all methods but CCSD(T) on a cluster and RPBE": {"on_each_member's_sign": {"agree": 3, "disagree": 0}, "on_each_pair's_order": {"agree": 1, "disagree": 0, "too_close_to_tell": 2}}, "all methods": {"on_each_member's_sign": {"agree": 3, "disagree": 0}, "on_each_pair's_order": {"agree": 0, "disagree": 1, "too_close_to_tell": 2}}, "HSE06-D3(BJ) against r²SCAN+rVV10": {"on_each_member's_sign": {"agree": 3, "disagree": 0}, "on_each_pair's_order": {"agree": 2, "disagree": 0, "too_close_to_tell": 1}, "mean_difference": 0.00333, "mean_absolute_difference_as_percent_of_the_mean_size": 8.6, "mean_absolute_difference_in_changes_between_members_as_percent_of_their_mean_size": 71.4}, "rev-vdW-DF2 against r²SCAN+rVV10": {"on_each_member's_sign": {"agree": 3, "disagree": 0}, "on_each_pair's_order": {"agree": 1, "disagree": 0, "too_close_to_tell": 2}, "mean_difference": 0.09, "mean_absolute_difference_as_percent_of_the_mean_size": 46.6, "mean_absolute_difference_in_changes_between_members_as_percent_of_their_mean_size": 57.1}, "ωB97M-V against r²SCAN+rVV10": {"on_each_member's_sign": {"agree": 3, "disagree": 0}, "on_each_pair's_order": {"agree": 2, "disagree": 0, "too_close_to_tell": 1}, "mean_difference": 0.03, "mean_absolute_difference_as_percent_of_the_mean_size": 15.5, "mean_absolute_difference_in_changes_between_members_as_percent_of_their_mean_size": 28.6}, "CCSD(T) on a cluster against r²SCAN+rVV10": {"on_each_member's_sign": {"agree": 3, "disagree": 0}, "on_each_pair's_order": {"agree": 2, "disagree": 0, "too_close_to_tell": 1}, "mean_difference": 0.157, "mean_absolute_difference_as_percent_of_the_mean_size": 81.0, "mean_absolute_difference_in_changes_between_members_as_percent_of_their_mean_size": 14.3}, "RPBE against r²SCAN+rVV10": {"on_each_member's_sign": {"agree": 3, "disagree": 0}, "on_each_pair's_order": {"agree": 0, "disagree": 1, "too_close_to_tell": 2}, "mean_difference": 0.66, "mean_absolute_difference_as_percent_of_the_mean_size": 341.4, "mean_absolute_difference_in_changes_between_members_as_percent_of_their_mean_size": 285.7}}}, {"quantity": "the adsorption energy, in eV", "methods_and_checks": ["A model of a step in thermal atomic layer etching. Materials and reagents are varied systematically, so this pair needn't be a known or workable etch. A star marks what is bound to the surface. Each gas is the one written molecule, though some would condense or form dimers, as those of Al and Ga do strongly. Plane-wave PAW DFT on slabs in the DFT code, with no zero-point terms. A learned potential proposed the structures, r²SCAN+rVV10 converged them, and any other method is a single point on those. This sort missed our check against the temperatures at which chlorosilanes begin to exchange Cl for F on fluoride powders, which tests only an order. Over 14 cases, the path's highest point over the free reagent in r²SCAN+rVV10 put 16 of 22 like pairs (73%) in the measured order, where the mark was 75% and chance gives 50%. No other reagent or sort of surface was tested. Si(CH₃)₄, which doesn't react, lay above SiCl₄ on 5 of the 5 fluorides that have both values, where the mark was 5 of 6. No single step's measured barrier was found. RPBE has no dispersion term, so can put a state that dispersion binds, as it does a large adsorbed molecule, far too high. The methods' agreement is therefore also counted without it. A value “on a cluster” is a hybrid's on the slab, corrected to the named method on a cluster that is cut from it, and so isn't independent of that hybrid's. A search with twice the effort and another seed led DFT to a highest saddle or a product over 0.1 eV lower in 8 of 28 repeated cases (by up to 1.19 eV), and to another sort of outcome in 3. On bare oxides alone, it found a lower one in 4 of 7. "], "members": [{"member": "AlCl(CH₃)₂", "note": "F* + AlCl(CH₃)₂ → Cl* + AlF(CH₃)₂. The gas is bound as an adduct, by its Al to the surface's F. It's on the prepared surface, which can rebuild to a lower form. Its own record lists a doubt.", "r²SCAN+rVV10": -0.8, "CCSD(T) on a cluster": -0.78, "HSE06-D3(BJ)": -0.83, "rev-vdW-DF2": -0.65, "RPBE": 0.12, "ωB97M-V": -0.82}, {"member": "AlCl₂(CH₃)", "note": "F* + AlCl₂(CH₃) → Cl* + AlFCl(CH₃). The gas is bound as an adduct, by its Al to the surface's F. It's on the prepared surface, which can rebuild to a lower form. Its own record lists a doubt.", "r²SCAN+rVV10": -0.86, "CCSD(T) on a cluster": -0.82, "HSE06-D3(BJ)": -0.9, "rev-vdW-DF2": -0.69, "RPBE": 0.08, "ωB97M-V": -0.87}, {"member": "AlCl₃", "note": "F* + AlCl₃ → Cl* + AlFCl₂. The gas is bound as an adduct, by its Al to the surface's F. It's on the prepared surface, which can rebuild to a lower form. Its own record lists a doubt.", "r²SCAN+rVV10": -0.89, "CCSD(T) on a cluster": -0.85, "HSE06-D3(BJ)": -0.94, "rev-vdW-DF2": -0.71, "RPBE": 0.03, "ωB97M-V": -0.9}], "agreement": {"margin": 0.03, "all methods but CCSD(T) on a cluster and RPBE": {"on_each_member's_sign": {"agree": 3, "disagree": 0}, "on_each_pair's_order": {"agree": 2, "disagree": 0, "too_close_to_tell": 1}}, "all methods": {"on_each_member's_sign": {"agree": 0, "disagree": 2, "too_close_to_tell": 1}, "on_each_pair's_order": {"agree": 2, "disagree": 0, "too_close_to_tell": 1}}, "HSE06-D3(BJ) against r²SCAN+rVV10": {"on_each_member's_sign": {"agree": 3, "disagree": 0}, "on_each_pair's_order": {"agree": 2, "disagree": 0, "too_close_to_tell": 1}, "mean_difference": -0.04, "mean_absolute_difference_as_percent_of_the_mean_size": 4.7, "mean_absolute_difference_in_changes_between_members_as_percent_of_their_mean_size": 22.2}, "rev-vdW-DF2 against r²SCAN+rVV10": {"on_each_member's_sign": {"agree": 3, "disagree": 0}, "on_each_pair's_order": {"agree": 2, "disagree": 0, "too_close_to_tell": 1}, "mean_difference": 0.167, "mean_absolute_difference_as_percent_of_the_mean_size": 19.6, "mean_absolute_difference_in_changes_between_members_as_percent_of_their_mean_size": 33.3}, "ωB97M-V against r²SCAN+rVV10": {"on_each_member's_sign": {"agree": 3, "disagree": 0}, "on_each_pair's_order": {"agree": 2, "disagree": 0, "too_close_to_tell": 1}, "mean_difference": -0.0133, "mean_absolute_difference_as_percent_of_the_mean_size": 1.6, "mean_absolute_difference_in_changes_between_members_as_percent_of_their_mean_size": 11.1}, "CCSD(T) on a cluster against r²SCAN+rVV10": {"on_each_member's_sign": {"agree": 3, "disagree": 0}, "on_each_pair's_order": {"agree": 2, "disagree": 0, "too_close_to_tell": 1}, "mean_difference": 0.0333, "mean_absolute_difference_as_percent_of_the_mean_size": 3.9, "mean_absolute_difference_in_changes_between_members_as_percent_of_their_mean_size": 22.2}, "RPBE against r²SCAN+rVV10": {"on_each_member's_sign": {"agree": 0, "disagree": 2, "too_close_to_tell": 1}, "on_each_pair's_order": {"agree": 2, "disagree": 0, "too_close_to_tell": 1}, "mean_difference": 0.927, "mean_absolute_difference_as_percent_of_the_mean_size": 109.0, "mean_absolute_difference_in_changes_between_members_as_percent_of_their_mean_size": 22.2}}}, {"quantity": "the reaction energy, in eV", "methods_and_checks": ["A model of a step in thermal atomic layer etching. Materials and reagents are varied systematically, so this pair needn't be a known or workable etch. A star marks what is bound to the surface. Each gas is the one written molecule, though some would condense or form dimers, as those of Al and Ga do strongly. Plane-wave PAW DFT on slabs in the DFT code, with no zero-point terms. A learned potential proposed the structures, r²SCAN+rVV10 converged them, and any other method is a single point on those. This sort missed our check against the temperatures at which chlorosilanes begin to exchange Cl for F on fluoride powders, which tests only an order. Over 14 cases, the path's highest point over the free reagent in r²SCAN+rVV10 put 16 of 22 like pairs (73%) in the measured order, where the mark was 75% and chance gives 50%. No other reagent or sort of surface was tested. Si(CH₃)₄, which doesn't react, lay above SiCl₄ on 5 of the 5 fluorides that have both values, where the mark was 5 of 6. No single step's measured barrier was found. RPBE has no dispersion term, so can put a state that dispersion binds, as it does a large adsorbed molecule, far too high. The methods' agreement is therefore also counted without it. A value “on a cluster” is a hybrid's on the slab, corrected to the named method on a cluster that is cut from it, and so isn't independent of that hybrid's. A search with twice the effort and another seed led DFT to a highest saddle or a product over 0.1 eV lower in 8 of 28 repeated cases (by up to 1.19 eV), and to another sort of outcome in 3. On bare oxides alone, it found a lower one in 4 of 7. "], "members": [{"member": "AlCl(CH₃)₂", "note": "F* + AlCl(CH₃)₂ → Cl* + AlF(CH₃)₂. It's on the prepared surface, which can rebuild to a lower form. Its own record lists a doubt.", "r²SCAN+rVV10": 0.36, "CCSD(T) on a cluster": 0.36, "HSE06-D3(BJ)": 0.32, "rev-vdW-DF2": 0.28, "RPBE": 0.31, "ωB97M-V": 0.33}, {"member": "AlCl₂(CH₃)", "note": "F* + AlCl₂(CH₃) → Cl* + AlFCl(CH₃). It's on the prepared surface, which can rebuild to a lower form. Its own record lists a doubt.", "r²SCAN+rVV10": 0.33, "CCSD(T) on a cluster": 0.34, "HSE06-D3(BJ)": 0.3, "rev-vdW-DF2": 0.26, "RPBE": 0.29, "ωB97M-V": 0.3}, {"member": "AlCl₃", "note": "F* + AlCl₃ → Cl* + AlFCl₂. It's on the prepared surface, which can rebuild to a lower form. Its own record lists a doubt.", "r²SCAN+rVV10": 0.34, "CCSD(T) on a cluster": 0.34, "HSE06-D3(BJ)": 0.31, "rev-vdW-DF2": 0.28, "RPBE": 0.3, "ωB97M-V": 0.32}], "agreement": {"margin": 0.03, "all methods but CCSD(T) on a cluster and RPBE": {"on_each_member's_sign": {"agree": 3, "disagree": 0}, "on_each_pair's_order": {"agree": 0, "disagree": 0, "too_close_to_tell": 3}}, "all methods": {"on_each_member's_sign": {"agree": 3, "disagree": 0}, "on_each_pair's_order": {"agree": 0, "disagree": 0, "too_close_to_tell": 3}}, "HSE06-D3(BJ) against r²SCAN+rVV10": {"on_each_member's_sign": {"agree": 3, "disagree": 0}, "on_each_pair's_order": {"agree": 0, "disagree": 0, "too_close_to_tell": 3}, "mean_difference": -0.0333, "mean_absolute_difference_as_percent_of_the_mean_size": 9.7, "mean_absolute_difference_in_changes_between_members_as_percent_of_their_mean_size": null}, "rev-vdW-DF2 against r²SCAN+rVV10": {"on_each_member's_sign": {"agree": 3, "disagree": 0}, "on_each_pair's_order": {"agree": 0, "disagree": 0, "too_close_to_tell": 3}, "mean_difference": -0.07, "mean_absolute_difference_as_percent_of_the_mean_size": 20.4, "mean_absolute_difference_in_changes_between_members_as_percent_of_their_mean_size": null}, "ωB97M-V against r²SCAN+rVV10": {"on_each_member's_sign": {"agree": 3, "disagree": 0}, "on_each_pair's_order": {"agree": 0, "disagree": 0, "too_close_to_tell": 3}, "mean_difference": -0.0267, "mean_absolute_difference_as_percent_of_the_mean_size": 7.8, "mean_absolute_difference_in_changes_between_members_as_percent_of_their_mean_size": null}, "CCSD(T) on a cluster against r²SCAN+rVV10": {"on_each_member's_sign": {"agree": 3, "disagree": 0}, "on_each_pair's_order": {"agree": 0, "disagree": 0, "too_close_to_tell": 3}, "mean_difference": 0.00333, "mean_absolute_difference_as_percent_of_the_mean_size": 1.0, "mean_absolute_difference_in_changes_between_members_as_percent_of_their_mean_size": null}, "RPBE against r²SCAN+rVV10": {"on_each_member's_sign": {"agree": 3, "disagree": 0}, "on_each_pair's_order": {"agree": 0, "disagree": 0, "too_close_to_tell": 3}, "mean_difference": -0.0433, "mean_absolute_difference_as_percent_of_the_mean_size": 12.6, "mean_absolute_difference_in_changes_between_members_as_percent_of_their_mean_size": null}}}]}